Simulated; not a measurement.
{"formula": "Rb2TcBr4Cl2", "space_group": "I4/mmm", "property": "electric field gradients and quadrupole couplings", "method": {"name": "r²SCAN+rVV10", "program": "dft", "known_error": "In our tests on 74 crystals, none a known magnet or with a U, 83 quadrupole couplings lay typically 10% from the measured ones, but small ones can be far off, and in four salts with nearly degenerate d orbitals Fe's Mössbauer splittings were mostly 1.6 to 3 times too large."}, "notes": ["The gradients are for atoms at rest. Vzz is the tensor's principal value of largest size. A coupling is the size of eQVzz/h, for the isotope's tabulated quadrupole moment Q (Stone, IAEA, INDC(NDS)-0833, 2021).", "The gradients are those of the magnetic state, whose order, uneven filling of the orbitals or slight distortion can give a site a gradient or an asymmetry that the structure's symmetry forbids. Where it makes a site's atoms differ, the largest is given. An NQR line leaves out the hyperfine field of that order, which would split it.", "The remaining notes are on the crystal's structure and ground state.", "Without a U, the gap in r²SCAN+rVV10 of a compound with moments on an open d shell can be several times too narrow.", "r²SCAN+rVV10 can choose the wrong magnetic order, or give one to a crystal that really has none."], "values": {"sites": {"Rb": {"Vzz_1e21_V_per_m2": -0.44, "asymmetry": 0.03, "isotope": "87Rb", "quadrupole_coupling_size_MHz": 1.41, "highest_NQR_line_MHz": 0.704}, "Tc": {"Vzz_1e21_V_per_m2": -3.05, "asymmetry": 0.01, "isotope": "99Tc", "quadrupole_coupling_size_MHz": 9.52, "highest_NQR_line_MHz": 1.59}, "Br": {"Vzz_1e21_V_per_m2": 31.3, "asymmetry": 0.03, "isotope": "79Br", "quadrupole_coupling_size_MHz": 234, "highest_NQR_line_MHz": 117}, "Cl": {"Vzz_1e21_V_per_m2": 14.1, "asymmetry": 0.0, "Vzz_axis": "along c (towards a neighbouring Tc)", "isotope": "35Cl", "quadrupole_coupling_size_MHz": 27.8, "highest_NQR_line_MHz": 13.9}}}, "structure": {"cell": {"a": 7.281, "c": 10.128}, "sites": [["Rb", "4d", 0, 0.5, 0.25], ["Tc", "2a", 0, 0, 0], ["Br", "8h", 0.2447, 0.2447, 0], ["Cl", "4e", 0, 0, 0.2331]], "relaxed_in": "r²SCAN+rVV10", "starting_structure": "a calculated one, made by putting other elements into a structure from the Materials Project or the Crystallography Open Database and relaxing it with the learned potential PET-OMat"}, "ground_state": {"method": "r²SCAN+rVV10", "program": "dft", "energy_above_hull_meV_per_atom": 4, "magnetic_order": "antiferromagnetic"}, "notes_on_the_results": {"notes": ["By Löwdin's projections, Cl's p orbital along the axis of Vzz holds 1.66 electrons, and the two across it 1.92 each on average. These counts move charge from anions to cations, so they compare only between sites with like neighbours, and to about 0.03 electron. In our tests such counts followed large changes of a gradient, but not always those of about 10%."]}, "run_times": {"this_property": ["r²SCAN+rVV10 single point with electric field gradients (18 atoms, 72 k-points, spin-polarised): 22 s on 16 vCPUs (Intel Xeon).", "r²SCAN+rVV10 single point (18 atoms, 72 k-points, spin-polarised): 30 s on 16 vCPUs (Intel Xeon).", "Together these used 14 vCPU-minutes."]}}